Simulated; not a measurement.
{"formula": "RbGdFeO3", "space_group": "P2_1/m", "property": "electric field gradients and quadrupole couplings", "method": {"name": "r²SCAN+U (U = 2.5 eV on Fe)", "program": "dft", "known_error": "In our tests on 74 crystals, none a known magnet or with a U, 83 quadrupole couplings lay typically 10% from the measured ones, but small ones can be far off, and in four salts with nearly degenerate d orbitals Fe's Mössbauer splittings were mostly 1.6 to 3 times too large."}, "notes": ["The gradients are for atoms at rest. Vzz is the tensor's principal value of largest size. A coupling is the size of eQVzz/h, for the isotope's tabulated quadrupole moment Q (Stone, IAEA, INDC(NDS)-0833, 2021). A site's number counts its element's sites in the structure's order.", "Spin–orbit coupling is left out, which can move the gradients at and beside Gd. In our tests it moved some heavy elements' by next to nothing, and Bi's in Bi₂Se₃ by over half.", "The gradient at Gd is less sure than the known error says: in our tests on three metals, Gd's was 0.4 to 1.6 times the measured one.", "The gradients are those of the magnetic state, whose order, uneven filling of the orbitals or slight distortion can give a site a gradient or an asymmetry that the structure's symmetry forbids. Where it makes a site's atoms differ, the largest is given. An NQR line leaves out the hyperfine field of that order, which would split it.", "The remaining notes are on the crystal's structure and ground state.", "In our tests on oxides, the gap in r²SCAN with a U missed measured ones by 0.5 eV on average, and was about as often too wide as too narrow.", "r²SCAN+U can choose the wrong magnetic order, or give one to a crystal that really has none.", "With a U, an order of the d orbitals can distort a crystal far more than it really does."], "caution": "Some of these results are doubtful; see the notes after them.", "values": {"sites": {"Rb": {"Vzz_1e21_V_per_m2": 2.97, "asymmetry": 0.45, "Vzz_axis": "along a", "isotope": "87Rb", "quadrupole_coupling_size_MHz": 9.57, "highest_NQR_line_MHz": 4.95}, "Gd": {"Vzz_1e21_V_per_m2": -20.2, "asymmetry": 1.0, "isotope": "155Gd", "quadrupole_coupling_size_MHz": 621, "highest_NQR_line_MHz": 358}, "Fe": {"Vzz_1e21_V_per_m2": 23.1, "asymmetry": 0.28}, "O1": {"Vzz_1e21_V_per_m2": 4.21, "asymmetry": 0.59, "isotope": "17O", "quadrupole_coupling_size_MHz": 2.61, "highest_NQR_line_MHz": 0.738}, "O2": {"Vzz_1e21_V_per_m2": 4.21, "asymmetry": 0.41, "isotope": "17O", "quadrupole_coupling_size_MHz": 2.61, "highest_NQR_line_MHz": 0.758}}}, "structure": {"cell": {"a": 3.578, "b": 9.343, "c": 6.636, "beta": 105.52}, "sites": [["Rb", "2e", 0.2565, 0.25, 0.5174], ["Gd", "2a", 0, 0, 0], ["Fe", "2e", 0.5301, 0.25, 0.0536], ["O", "2e", 0.9434, 0.25, 0.8978], ["O", "4f", 0.3981, 0.569, 0.7919]], "relaxed_in": "r²SCAN+U (U = 2.5 eV on Fe)", "starting_structure": "a calculated one from the Open Quantum Materials Database"}, "ground_state": {"method": "r²SCAN+U", "program": "dft", "energy_above_hull_meV_per_atom": 186, "magnetic_order": "antiferromagnetic", "kind_of_order_is_decided_in_this_method": false}, "notes_on_the_results": {"notes": ["Where the asymmetry is near 1, Vzz's sign and axis say little.", "The remaining notes are on the crystal's structure and ground state.", "The crystal's structure is within 0.1 Å of space group Cmcm.", "The crystal's relaxation began in space group Cmcm with 12 atoms in the primitive cell, and didn't keep that symmetry.", "Started from a learned potential's guess instead, DFT relaxes the crystal into another form, with space group Cmcm and 18.02 Å³ per atom, which is 50 meV per atom lower, and which the energy above the hull doesn't count.", "The lowest calculated mixture of competing phases rests on the fitted energy of Fe, with which that metal's compounds are usually off by 0.1 eV for each of its atoms, and seldom by over 0.3. Alloys and other metal-rich compounds of Fe are left out in r²SCAN+U, and one of them might lower the mixture.", "The electrons with a U may settle in several states, and this is the lowest that a search found in this cell."]}, "run_times": {"this_property": ["r²SCAN+U single point with electric field gradients (24 atoms, 100 k-points, spin-polarised): 59 s on 16 vCPUs (Intel Xeon)."]}}